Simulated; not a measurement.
{"material": "A free film of polar orthorhombic (Pca2₁) ZrO2 with (101) faces, 4 layers of cations thick, in a 1×2 cell, at its crystal's own lattice, with 1 × (O²⁻ added on the polarisation's positive face and O²⁻ taken off on its negative one) in the cell", "series": ["A free film of polar orthorhombic (Pca2₁) ZrO2 with (101) faces, in a 1×2 cell, at its crystal's own lattice, with 1 × (O²⁻ added on the polarisation's positive face and O²⁻ taken off on its negative one) in the cell. What changes is the thickness.", "A free film of a compound in the phase polar orthorhombic (Pca2₁) with (101) faces, 4 layers of cations thick, in a 1×2 cell, at its crystal's own lattice, with 1 × (O²⁻ added on the polarisation's positive face and O²⁻ taken off on its negative one) in the cell. What changes is the compound."], "method": "Plane-wave PAW DFT in VASP 6.6.1, with static nuclei and a 600 eV cutoff, on a neutral periodic film of Zr16O32 with 14 Å of vacuum and a dipole correction. It was cut from the crystal's r²SCAN+rVV10 structure (indexed on a cell of 5.273, 5.062 and 5.085 Å at 90.0°, 90.0° and 90.0°), with a face of 5.062 × 14.651 Å at 90.0°. Energies are on a 2×1 k-mesh that is shifted off Γ. Levels are on a 2×1 one with Γ, which can miss a band's edge, and so are HSE06's energies, as differences from r²SCAN+rVV10's. One-shot HSE06 is HSE06's energy and levels on r²SCAN+rVV10's orbitals, without self-consistency. There is no vibrational energy, substrate or electrode. The learned potential PET-MAD, with an electrostatic term of ours, relaxed 738 arrangements of a face on 1 cut of the crystal, with the inside held, and then 31 whole films. It also relaxed 10 starts made from the forms that like films take at another thickness or strain, in a smaller cell or in a like compound. With steps from PET-MAD, r²SCAN+rVV10 relaxed 6 structures, and this is the lowest that keeps the phase. The others ended +0.03, +0.27, +0.72, -0.85 and -1.11 eV from it. No larger cell was searched, and no other phase unless this film or a like one fell into it. Its cations were cut only as they can be in the face's smallest cell. Every atom was free, with no symmetry. The other functionals' values are single points on that structure and on its crystal's. By our own marks, a film keeps its phase if at most a twentieth of its middle layers' bonds break, as few are new, and as vectors they lie within 0.35 Å of the crystal's on average. A bond that moves by over 1.2 Å counts as broken.", "known_errors": ["We have no measured energy for this sort of ending.", "The crystals' ionisation energies in HSE06, one-shot or self-consistent, against 9 from photoemission on oxides and GaN: 7% off on average (our mark is 10%), and 3 are too large in size; the changes between them are 71% off (mark 50%), and 24 of 27 go the right way. This missed our marks.", "A search with twice the effort, from another seed, found a lower form, by over 0.02 J/m², in 3 of 34 films with an ending or moved ions that keep their phase. The largest gain was 0.09 J/m², or 8% of their mean surface energy.", "The records give the forms so found, but a film with no such start may have missed as much.", "In PBEsol, Quantum ESPRESSO's energies for each area differ from VASP's by 1.1% on average, in 82 of our bare films.", "On average over the 319 of our bare ZrO2 films that had both, one-shot HSE06 differs from self-consistent HSE06 by 0.2% in the energy for each area, +0.05 eV (+0.6%) in the ionisation energy and +0.12 eV (+2.4%) in the gap."], "doubts": ["Some of these results are doubtful; see the notes after them."], "thickness_at_the_crystal's_density_nm": 0.73, "r²SCAN+rVV10_phase": "Of the 62 bonds that its middle has as cut, it has broken 0, and it has made 0 new. As vectors they lie 0.32 Å from the crystal's. The coordination there is 6.4. So it keeps its phase. It is only metastable, as another film that was found lies 1.11 eV a cell (69 meV per cation) lower in r²SCAN+rVV10, at the same lattice. Of the 62 bonds that that one's middle has as cut, it has broken 8, and it has made 5 new. As vectors they lie 0.71 Å from the crystal's. The coordination there is 6.1. So it has left its phase, as it was cut.", "energies": {"about": "The film's energy over that of its crystal, for the area of its two faces, so it's their mean.", "surface_energy_J_per_m2": {"r²SCAN+rVV10": 1.914, "r²SCAN": 1.683, "PBEsol": 1.59, "LDA": 1.846, "one-shot HSE06": 1.586, "HSE06": 1.584, "spread_as_percent_of_the_main_value": 17}, "the_compound's_usual_phase": "monoclinic (P2₁/c)", "the_film's_energy_over_that_phase's_crystal_meV_per_cation": {"r²SCAN+rVV10": 1142.4, "r²SCAN": 1023.6, "PBEsol": 972.0, "LDA": 1107.9, "one-shot HSE06": 979.9, "HSE06": 979.1}, "its_own_crystal's_part_of_that_meV_per_cation": {"r²SCAN+rVV10": 34.8, "r²SCAN": 50.0, "PBEsol": 52.3, "LDA": 40.1, "one-shot HSE06": 62.4, "HSE06": 62.7}, "energy_of_the_change_from_the_bare_film_eV": {"for": "each pair of charges", "r²SCAN+rVV10": -0.506, "r²SCAN": -0.544, "PBEsol": -0.273, "LDA": 0.136, "one-shot HSE06": -0.321, "HSE06": -0.314, "methods_agree_on_the_sign": "no"}}, "r²SCAN+rVV10_stress": {"about": "The film's stress beyond its crystal's, as the mean of its two faces. It's positive where a face would shrink, and x is along the cell's first axis.", "surface_stress_N_per_m": {"xx": -0.55, "yy": 5.29, "xy": -0.99}}, "r²SCAN+rVV10_polarisation": {"the_crystal's_bound_charge_by_formal_charges": "1.82 e on each face of the cell (39 μC/cm²), positive on the bottom", "opposite_charge_of_the_moved_ions_e": 2, "cations'_mean_shift_against_the_anions_along_x_y_and_the_normal_A": {"in_the_crystal": [0.0, -0.201, -0.208], "in_the_film's_middle": [-0.023, -0.236, -0.288]}, "about_that_shift": "The film's is only rough, and can be about 0.1 Å off. It's taken from the anions that are bonded to its middle cations, so it weighs them unevenly and takes in the next layers too."}, "levels_eV": {"the_top's_vacuum_over_the_bottom's": {"r²SCAN+rVV10": 0.03, "r²SCAN": 0.03, "PBEsol": 0.01, "LDA": 0.02, "HSE06": 0.05}, "about_the_edges": "Against the vacuum beside each face. The film's own edges are its last filled and first empty levels, wherever in the film they lie. The crystal's edges are those of the bulk, placed by the mean potential at the middle layers' cations, so they leave out surface states and confinement.", "the_film's_own_edges": {"r²SCAN+rVV10": {"top": {"ionisation_energy": 6.18, "electron_affinity": 2.74}, "bottom": {"ionisation_energy": 6.14, "electron_affinity": 2.7}, "gap": 3.44}, "one-shot HSE06": {"top": {"ionisation_energy": 6.93, "electron_affinity": 2.37}, "bottom": {"ionisation_energy": 6.89, "electron_affinity": 2.34}, "gap": 4.56}, "HSE06": {"top": {"ionisation_energy": 6.87, "electron_affinity": 2.45}, "bottom": {"ionisation_energy": 6.82, "electron_affinity": 2.39}, "gap": 4.42}}, "the_crystal's_edges": {"r²SCAN+rVV10": {"top": {"ionisation_energy": 6.88, "electron_affinity": 2.5}, "bottom": {"ionisation_energy": 6.85, "electron_affinity": 2.46}, "gap": 4.38}, "one-shot HSE06": {"top": {"ionisation_energy": 7.63, "electron_affinity": 2.02}, "bottom": {"ionisation_energy": 7.59, "electron_affinity": 1.99}, "gap": 5.6}, "HSE06": {"top": {"ionisation_energy": 7.6, "electron_affinity": 2.1}, "bottom": {"ionisation_energy": 7.54, "electron_affinity": 2.04}, "gap": 5.5}}, "change_in_the_crystal's_ionisation_energy_from_the_bare_film_as_the_faces'_mean": {"r²SCAN+rVV10": 0.53, "one-shot HSE06": 0.53, "HSE06": 0.54, "methods_agree_on_the_sign": "yes"}}, "r²SCAN+rVV10_structure": {"about": "Coordinations are Hoppe's effective ones, with their weighted bond lengths. An anion's charge is Bader's, with its hydrogens'. A face's anions are those down to 1.2 Å under its outer layer of cations.", "space_group_within_0.05_A": "P1", "its_cut_leaves_two_like_faces": false, "the_crystal": {"coordination": 6.8, "bond_A": 2.148, "bader_charge_e": 2.68, "anions": ["8 O on 3 cations at 2.12 Å, -1.33 e", "8 O on 4 cations at 2.19 Å, -1.35 e"]}, "layers_of_cations_from_the_top": {"coordination": [4.8, 6.3, 6.4, 4.7], "bond_A": [2.07, 2.147, 2.155, 2.057], "bader_charge_e": [2.6, 2.67, 2.65, 2.57]}, "spacings_between_them_A": [1.694, 1.891, 1.655], "their_changes_from_the_crystal's_percent": [-7.4, 3.3, -9.6], "each_face's_anions_and_any_foreign_ones_inside": {"top": ["3 O on 2 cations at 2.02 Å, -1.26 e", "6 O on 3 cations at 2.14 Å, -1.31 e"], "bottom": ["3 O on 2 cations at 2.02 Å, -1.25 e", "5 O on 3 cations at 2.17 Å, -1.33 e"]}, "cell_A": [[5.062, 0.0, 0.0], [0.0, 14.651, 0.0], [0.0, 0.0, 21.3]], "fractional_positions": {"O": "0.8521 0.9997 0.6725; 0.6919 0.5196 0.6546; 0.5210 0.7547 0.6336; 0.5733 0.2467 0.6328; 0.0802 0.3256 0.6327; 0.0022 0.7876 0.6236; 0.4398 0.0116 0.6139; 0.1288 0.6166 0.5880; 0.0589 0.1284 0.5803; 0.4593 0.3936 0.5512; 0.9169 0.9438 0.5466; 0.9246 0.4500 0.5464; 0.4539 0.8789 0.5427; 0.5639 0.6317 0.5349; 0.5211 0.1388 0.5331; 0.9114 0.2689 0.5105; 0.9175 0.7580 0.5046; 0.4369 0.2823 0.4615; 0.0878 0.5978 0.4588; 0.4449 0.7682 0.4537; 0.5557 0.0085 0.4491; 0.0499 0.0915 0.4475; 0.5480 0.5097 0.4457; 0.1052 0.4201 0.4340; 0.1009 0.9156 0.4304; 0.8550 0.2735 0.3888; 0.8628 0.7710 0.3823; 0.4333 0.1537 0.3704; 0.3928 0.6585 0.3597; 0.8725 0.5726 0.3533; 0.3777 0.9071 0.3308; 0.3222 0.4032 0.3275", "Zr": "0.7261 0.8917 0.6244; 0.7157 0.1124 0.6240; 0.7460 0.3893 0.6231; 0.7614 0.6448 0.6172; 0.2605 0.2566 0.5616; 0.2695 0.7492 0.5551; 0.2576 0.0154 0.5313; 0.2637 0.5200 0.5227; 0.7508 0.3843 0.4697; 0.7559 0.8679 0.4686; 0.7114 0.1649 0.4484; 0.7260 0.6492 0.4289; 0.2911 0.0195 0.3820; 0.2370 0.2986 0.3793; 0.2475 0.7909 0.3733; 0.2211 0.5280 0.3703"}}, "notes_on_the_results": {"doubts": ["Any faces with which it leaves its phase are passed over, so its faces needn't be those that it has at other thicknesses.", "The bare film that its change counts from is only metastable, 0.19 J/m² over one that has left the phase, in r²SCAN+rVV10.", "Its polar shift is only rough, and can be off by up to 40% of the crystal's. It's taken from its middle cations' bonded anions alone, as the film is too thin or too rearranged for their whole cages.", "No barrier towards the lower film was calculated, so this one may only rest on a shoulder on the way there."]}, "run_times": ["a crystal's r²SCAN+rVV10 relaxation in VASP, with steps from PET-MAD, 10 runs (12 to 24 atoms): 274 to 1,537 s each on 16 vCPUs (AMD EPYC, Intel Xeon).", "a search of the faces with the learned potential PET-MAD, 5 runs (24 to 48 atoms): 128 to 545 s each on 16 vCPUs (AMD EPYC, Intel Xeon).", "a film's r²SCAN+rVV10 relaxation in VASP, with steps from PET-MAD, 6 runs (48 atoms): 494 to 729 s each on 16 vCPUs (AMD EPYC, Intel Xeon).", "relaxations with the learned potential PET-MAD, 6 runs (24 to 48 atoms): 38 to 161 s each on 8 vCPUs (AMD EPYC, Intel Xeon).", "a film's single points in VASP, in r²SCAN+rVV10, r²SCAN, PBEsol and the LDA, with Bader's charges by critic2 (48 atoms): 1,059 s on 16 vCPUs (AMD EPYC).", "a film's one-shot HSE06 single point in VASP, after one in r²SCAN+rVV10, 2 runs (24 to 48 atoms): 312 to 731 s each on 16 vCPUs (AMD EPYC).", "a film's HSE06 single point in VASP, after one in r²SCAN+rVV10 (48 atoms): 1,504 s on 32 vCPUs (Intel Xeon).", "a crystal's single points in VASP, in r²SCAN+rVV10, r²SCAN, PBEsol and the LDA, with Bader's charges by critic2, 3 runs (12 to 24 atoms): 179 to 388 s each on 16 vCPUs (AMD EPYC).", "a crystal's one-shot HSE06 single point in VASP, after one in r²SCAN+rVV10 (24 atoms): 204 s on 16 vCPUs (AMD EPYC).", "a crystal's HSE06 single point in VASP, after one in r²SCAN+rVV10, 4 runs (12 to 24 atoms): 1,148 to 2,758 s each on 32 vCPUs (AMD EPYC).", "a crystal's one-shot HSE06 single point in VASP, after one in r²SCAN+rVV10, 3 runs (12 atoms): 143 to 197 s each on 8 vCPUs (AMD EPYC, Intel Xeon).", "a film's r²SCAN+rVV10 relaxation in VASP, with steps from PET-MAD, 3 runs (24 atoms): 404 to 586 s each on 8 vCPUs (AMD EPYC, Intel Xeon).", "a film's single points in VASP, in r²SCAN+rVV10, r²SCAN, PBEsol and the LDA, with Bader's charges by critic2 (24 atoms): 301 s on 8 vCPUs (AMD EPYC).", "a film's HSE06 single point in VASP, after one in r²SCAN+rVV10 (24 atoms): 1,018 s on 16 vCPUs (Intel Xeon).", "a crystal's single points in VASP, in r²SCAN+rVV10, r²SCAN, PBEsol and the LDA, with Bader's charges by critic2 (12 atoms): 180 s on 8 vCPUs (AMD EPYC).", "a crystal's r²SCAN+rVV10 relaxation in VASP, with steps from PET-MAD, 2 runs (12 atoms): 330 to 446 s each on 8 vCPUs (Intel Xeon)."]}